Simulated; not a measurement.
{"material": "amorphous Si₆₉Al₃₁ oxynitride with 46% N", "family": "silicate glasses and oxynitrides", "design": {"base": "Si", "second": "Al", "second_percent": 31, "third": null, "third_percent": 0, "fourth": null, "fourth_percent": 0, "nitrogen": 46}, "nominal_atomic_percent": {"Al": 12.4, "N": 27.6, "O": 32.4, "Si": 27.6}, "method": "One cell of this glass, which learned potentials quenched from the melt and DFT then relaxed. One cell's values scatter about the glass's. Springs kept the hot anions from pairing. So fast a quench leaves more disorder than a real glass has, and the composition may really crystallise or unmix. VASP then calculated the cells in r²SCAN+rVV10 at one k-point, without spin. A cell counts as relaxed if no force is over 0.15 eV/Å. A learned potential proposes how the ions follow a strain or a field, and directions in which it slides are pinned. That can leave one cell's modulus a fifth too high. The moduli are Voigt's averages, an upper bound. Neighbours are counted within 1.32 times the cation's usual distance to its three nearest anions, and their means are over the cations. The mean bond length averages each kind of bond's median. The formation energy is from the elements' crystals and molecules, whose runs had their own cutoff and k-meshes, with no correction. The electrons' responses are plain r²SCAN's. The spectrum is of independent electrons on a finer mesh, with the empty bands raised by HSE06's shift. Tauc's line is fitted where α is 30,000 to 200,000 per cm, and no gap is given where it ends well below the cells' lowest transitions. The index is at 633 nm, from ε∞ in a finite field, with that spectrum's dispersion.", "check_against_measurements": {"summary": "Against measurements on dense films and bulk glasses of oxides and oxynitrides, this method's mean error, and its root-mean-square error in a change, were: density 1% low and 5% (45 cases); Young's modulus 18% low and 21% (29 cases); index 1% high and 3% (34 cases); dielectric constant κ 3% low and 37% (76 cases); Tauc gap 13% low and 23% (31 cases, and 1 with no value). Over amorphous materials of all sorts, they were 1% high and 2% for 50 bond lengths, and 1% high and 13% for 53 coordination numbers. No formation energy or thermal conductivity was compared.", "properties": {"density": {"bar": "met", "least_change_taken_as_resolved": "12%"}, "Young's modulus": {"bar": "missed, with an error in a change of 21% (23% among films), against a bar of 11% and 64% for predicting no change", "least_change_taken_as_resolved": "26%"}, "refractive index": {"bar": "missed, with an error in a change of 4.1% among films, against a bar of 3.5% and 19% for predicting no change", "least_change_taken_as_resolved": "7%"}, "dielectric constant κ": {"bar": "missed, with an error in a change of 37% (45% among films), against a bar of 15% and 90% for predicting no change", "least_change_taken_as_resolved": "45%"}, "Tauc gap": {"bar": "missed, with an error in a change of 23%, against a bar of 9% and 39% for predicting no change", "least_change_taken_as_resolved": "26%"}, "mean bond length": {"bar": "missed, with an error in a change of 2.7% among films, against a bar of 2% and 22% for predicting no change", "least_change_taken_as_resolved": "4%"}, "mean coordination number": {"bar": "missed, with an error in a change of 13% (15% among films), against a bar of 10% and 69% for predicting no change", "least_change_taken_as_resolved": "17%"}}}, "atoms_in_the_cell": {"Al": 12, "N": 28, "O": 32, "Si": 28}, "density_g_per_cm3": 2.896, "youngs_modulus_gpa": 168.997, "mean_coordination": 4.15, "mean_bond_length_angstrom": 1.738, "formation_energy_ev_per_atom": -2.075, "static_dielectric_constant": 8.34, "refractive_index": 1.789, "tauc_gap_ev": 5.383, "bulk_modulus_gpa": 123.392, "shear_modulus_gpa": 66.443, "electronic_dielectric_constant": 3.135, "hse06_gap_between_levels_at_gamma_ev": 4.591, "failures": [], "structure_from_the_learned_potential": {"cubic_cell_side_angstrom": 10.514, "positions_angstrom": {"Al": [[2.531, 4.176, 0.44], [8.652, 8.802, 0.921], [6.675, 3.082, 3.95], [7.56, 6.016, 0.148], [5.327, 2.556, 0.866], [5.723, 7.992, 5.799], [1.485, 5.0, 3.718], [8.914, 4.932, 7.854], [6.42, 5.736, 7.609], [3.955, 4.737, 2.788], [10.013, 2.586, 9.579], [2.979, 7.934, 5.12]], "N": [[1.354, 6.862, 4.684], [6.306, 6.094, 5.766], [7.818, 6.642, 3.377], [9.385, 0.041, 6.2], [5.765, 7.388, 8.202], [9.57, 2.397, 5.827], [9.612, 5.331, 6.151], [8.098, 4.142, 4.257], [10.113, 9.885, 0.985], [2.298, 5.389, 9.584], [8.248, 4.715, 1.306], [3.066, 4.442, 4.608], [4.606, 3.936, 6.512], [2.336, 10.075, 0.458], [6.768, 2.99, 10.349], [9.389, 2.195, 0.799], [8.957, 0.894, 3.189], [7.916, 6.234, 8.827], [5.569, 4.62, 3.832], [7.146, 3.977, 7.599], [4.014, 1.302, 0.753], [7.262, 8.631, 10.281], [10.278, 4.241, 8.816], [2.073, 3.446, 7.394], [7.5, 8.648, 5.308], [4.846, 9.742, 9.545], [8.58, 1.813, 8.572], [3.257, 0.173, 3.211]], "O": [[9.767, 8.456, 3.776], [1.731, 2.769, 10.024], [2.175, 4.698, 2.107], [6.346, 2.163, 5.363], [4.756, 9.186, 6.74], [8.133, 8.931, 7.893], [0.793, 0.767, 4.377], [10.456, 6.091, 2.76], [1.401, 8.291, 2.256], [0.434, 1.446, 8.263], [6.781, 0.327, 1.007], [7.752, 9.184, 2.508], [1.074, 7.829, 10.178], [2.308, 9.496, 5.426], [5.995, 0.222, 3.472], [4.255, 3.917, 1.187], [5.111, 8.901, 1.701], [2.96, 1.718, 5.513], [1.302, 6.133, 7.32], [3.06, 7.973, 8.437], [8.89, 7.059, 1.019], [3.562, 7.348, 0.322], [3.032, 0.975, 8.595], [5.987, 6.433, 0.794], [4.626, 8.568, 4.281], [0.301, 3.865, 4.146], [3.983, 6.69, 5.801], [4.099, 6.518, 2.705], [10.039, 7.954, 6.448], [1.177, 1.409, 1.955], [6.823, 2.396, 2.281], [5.837, 1.89, 7.978]], "Si": [[10.102, 0.966, 1.737], [7.97, 3.088, 1.061], [4.559, 8.589, 8.215], [1.927, 2.147, 8.489], [2.463, 7.073, 9.679], [3.548, 0.255, 9.97], [1.073, 9.016, 0.773], [6.0, 9.588, 0.265], [7.115, 2.588, 8.755], [4.714, 7.164, 1.395], [7.36, 0.374, 2.592], [8.144, 8.228, 3.84], [7.315, 7.863, 8.769], [9.548, 3.959, 5.125], [8.779, 8.996, 6.42], [9.512, 1.42, 7.239], [7.054, 5.476, 4.355], [0.511, 7.546, 3.361], [0.274, 6.561, 6.137], [2.652, 0.727, 1.693], [4.711, 9.772, 3.216], [2.335, 0.416, 4.717], [4.631, 5.216, 5.321], [5.958, 2.935, 6.713], [8.906, 5.918, 2.247], [1.304, 4.798, 8.298], [3.053, 3.31, 5.957], [9.757, 0.999, 4.789]]}}, "structure_relaxed_by_dft": {"cubic_cell_side_angstrom": 10.492, "positions_angstrom": {"Al": [[2.519, 4.165, 0.439], [8.638, 8.787, 0.908], [6.64, 3.067, 3.937], [7.54, 6.004, 0.155], [5.319, 2.575, 0.863], [5.713, 7.971, 5.786], [1.464, 4.983, 3.695], [8.892, 4.922, 7.826], [6.392, 5.712, 7.599], [3.931, 4.732, 2.785], [10.025, 2.58, 9.573], [2.979, 7.92, 5.119]], "N": [[1.359, 6.85, 4.682], [6.298, 6.078, 5.758], [7.812, 6.624, 3.372], [9.353, 0.039, 6.185], [5.741, 7.362, 8.188], [9.554, 2.394, 5.825], [9.588, 5.326, 6.121], [8.074, 4.117, 4.24], [10.095, 9.873, 0.981], [2.302, 5.374, 9.558], [8.251, 4.708, 1.297], [3.048, 4.434, 4.596], [4.596, 3.916, 6.493], [2.336, 10.06, 0.454], [6.758, 3.006, 10.321], [9.372, 2.195, 0.804], [8.933, 0.899, 3.184], [7.894, 6.207, 8.811], [5.547, 4.614, 3.824], [7.134, 3.958, 7.574], [4.025, 1.301, 0.756], [7.242, 8.593, 10.266], [10.25, 4.227, 8.783], [2.066, 3.441, 7.376], [7.48, 8.632, 5.299], [4.842, 9.72, 9.521], [8.575, 1.797, 8.576], [3.25, 0.181, 3.21]], "O": [[9.751, 8.448, 3.77], [1.701, 2.765, 9.993], [2.155, 4.685, 2.095], [6.326, 2.139, 5.348], [4.758, 9.177, 6.718], [8.111, 8.903, 7.883], [0.786, 0.756, 4.367], [10.446, 6.081, 2.767], [1.41, 8.284, 2.251], [0.439, 1.426, 8.233], [6.787, 0.32, 0.999], [7.735, 9.157, 2.499], [1.057, 7.809, 10.148], [2.315, 9.479, 5.436], [5.987, 0.223, 3.465], [4.24, 3.928, 1.173], [5.094, 8.886, 1.703], [2.947, 1.714, 5.516], [1.296, 6.125, 7.311], [3.042, 7.969, 8.412], [8.886, 7.051, 1.017], [3.554, 7.345, 0.314], [3.035, 0.971, 8.569], [5.973, 6.414, 0.817], [4.619, 8.545, 4.273], [0.289, 3.841, 4.12], [3.981, 6.677, 5.787], [4.061, 6.515, 2.71], [10.021, 7.942, 6.448], [1.182, 1.417, 1.952], [6.795, 2.406, 2.26], [5.831, 1.873, 7.973]], "Si": [[10.087, 0.971, 1.737], [7.955, 3.087, 1.06], [4.546, 8.576, 8.191], [1.924, 2.134, 8.457], [2.452, 7.06, 9.652], [3.549, 0.258, 9.948], [1.071, 9.001, 0.763], [5.991, 9.565, 0.261], [7.115, 2.579, 8.74], [4.691, 7.149, 1.399], [7.352, 0.365, 2.586], [8.128, 8.208, 3.835], [7.291, 7.836, 8.754], [9.52, 3.945, 5.107], [8.754, 8.976, 6.409], [9.493, 1.409, 7.23], [7.042, 5.46, 4.344], [0.523, 7.543, 3.362], [0.275, 6.552, 6.124], [2.655, 0.733, 1.688], [4.699, 9.755, 3.215], [2.327, 0.416, 4.714], [4.628, 5.205, 5.307], [5.942, 2.912, 6.7], [8.9, 5.907, 2.239], [1.299, 4.786, 8.282], [3.038, 3.311, 5.94], [9.731, 1.001, 4.781]]}}, "run_times": ["melt and quench on the learned potential PET-MAD-S 1.6 (with VASP's single points, to correct its pressure), 6 runs (95 to 100 atoms): 6,469 to 11,096 s each on 4 vCPUs (AMD EPYC).", "r²SCAN+rVV10 relaxation in VASP, 6 runs (95 to 100 atoms): 175 to 578 s each on 16 vCPUs (AMD EPYC, Intel Xeon).", "r²SCAN response to a field in VASP, 4 runs (95 to 100 atoms): 442 to 1,307 s each on 16 vCPUs (AMD EPYC, Intel Xeon).", "r²SCAN+rVV10 force constants in VASP, 4 runs (95 to 100 atoms): 322 to 520 s each on 16 vCPUs (AMD EPYC, Intel Xeon).", "r²SCAN+rVV10 elastic constants in VASP, 6 runs (95 to 100 atoms): 494 to 1,291 s each on 16 vCPUs (AMD EPYC, Intel Xeon).", "HSE06 levels in VASP, 4 runs (95 to 100 atoms): 109 to 164 s each on 16 vCPUs (AMD EPYC).", "r²SCAN optical spectrum in VASP, 4 runs (95 to 100 atoms): 273 to 603 s each on 16 vCPUs (AMD EPYC, Intel Xeon)."]}